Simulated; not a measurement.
{"formula": "Sr2Pt2Ge", "space_group": "C2/c", "property": "relaxed structure and formation energy", "method": {"name": "r²SCAN", "program": "our DFT code", "known_error": "On alloys and other crystals with few anions or none in our tests, it missed measured formation enthalpies by 0.05 eV per atom and volumes by 1.5% on average. Its competing phases and elements may have used any of our builds. Put on one zero, their energies agreed within 0.13 meV per atom in nine of ten, but about one magnetic run in fifty ended in another state."}, "notes": ["A learned potential took the relaxation's first steps, and DFT finished it. No distortion of lower symmetry was looked for, except any that an order of spins or orbitals brings, so the crystal may be unstable against one.", "The values with spin–orbit coupling rest on a further run, with no atom moved. All the others leave it out. In our tests on six compounds, our DFT code and VASP differed by 0.01 eV per atom on average in the coupling's effect on the formation energy.", "The hull is built from a list of measured and predicted phases of these elements, in the same method. Most of those were relaxed by a learned potential and then loosely by DFT, which in a few left the potential's cell as it was.", "In our tests the cohesive energies of 22 transition metals missed by 0.4 eV per atom on average, and a compound carries its elements' errors in proportion.", "The states at the Fermi level are averaged over about 0.1 eV.", "The formation energy is relative to fcc Sr (ferromagnetic in r²SCAN, unlike the real metal; the moments lower that metal by about 8 meV per Sr atom), fcc Pt and diamond Ge."], "values": {"formation_energy_eV_per_atom": -0.928, "energy_above_hull_meV_per_atom": 31, "cohesive_energy_eV_per_atom": 4.69, "band_gap_eV": 0.0, "states_at_fermi_level_per_eV_per_atom": 0.46, "unenhanced_sommerfeld_coefficient_mJ_per_K2_per_mol_of_atoms": 1.09, "density_g_per_cm3": 9.05, "volume_Å3_per_atom": 23.42, "magnetic_order": "none", "formation_energy_with_spin_orbit_eV_per_atom": -0.9, "band_gap_with_spin_orbit_eV": 0.0, "states_at_fermi_level_with_spin_orbit_per_eV_per_atom": 0.43, "dimensions_of_bonding": 3, "is_polar": false, "nearest_neighbours_Å": {"Pt–Ge": 2.58, "Sr–Pt": 3.12}, "neighbours": {"Sr": "6 Pt at 3.12 to 3.26 Å, 4 Ge at 3.36 to 3.69 Å and 5 Sr at 3.69 to 3.80 Å", "Pt": "2 Ge at 2.58 and 2.60 Å, 2 Pt at 2.83 and 2.92 Å and 6 Sr at 3.12 to 3.26 Å", "Ge": "4 Pt (2 at 2.58 and 2 at 2.60 Å) and 8 Sr at 3.36 to 3.69 Å [icosahedron]"}, "lowest_mixture_of_other_formulas": [{"formula": "SrPtGe", "space_group": "P2_13", "share_of_atoms": 0.6, "formation_energy_eV_per_atom": -0.996, "structure_is_from": "the Materials Project"}, {"formula": "SrPt", "space_group": "P6_3/mmc", "share_of_atoms": 0.4, "formation_energy_eV_per_atom": -0.902, "structure_is_by_analogy": true}], "energy_above_that_mixture_meV_per_atom": 31}, "structure": {"cell": {"a": 9.858, "b": 5.913, "c": 8.208, "beta": 101.79}, "sites": [["Sr", "8f", 0.1524, 0.1281, 0.1519], ["Pt", "8f", 0.126, 0.3701, 0.5013], ["Ge", "4e", 0, 0.6046, 0.25]], "relaxed_in": "r²SCAN", "before_relaxation": {"source": "a calculated one, made by putting other elements into a structure from the Materials Project or the Crystallography Open Database and relaxing it with the learned potential PET-OMat", "space_group": "C2/c", "cell": {"a": 9.906, "b": 5.948, "c": 8.285, "beta": 101.39}, "sites": [["Sr", "8f", 0.1524, 0.1287, 0.1527], ["Pt", "8f", 0.126, 0.371, 0.5002], ["Ge", "4e", 0, 0.6093, 0.25]]}}, "notes_on_the_results": {"notes": ["Another structure of this formula, one built by analogy with a form of Ca₂Pd₂Ge, in space group Fdd2, lies 13 meV per atom below the crystal. That structure has a formation energy of −0.941 eV per atom and 23.7 Å³ per atom, and is listed with 10 atoms in its primitive cell. On its own mesh of k-points, that structure's gap is zero in r²SCAN.", "The relaxed crystal is itself among the listed phases, one built by analogy with a form of Ca₂Pt₂Ge.", "No lower state came from starting with parallel or opposed spins."]}, "run_times": {"relaxation_and_ground_state": ["The learned potential PET-MAD, first guess at the structure, which DFT may not use (10 atoms): 15 s on 4 vCPUs (AMD EPYC).", "Our DFT code, r²SCAN single point, 2 runs (10 atoms): 10 s (144 k-points, light settings) and 20 s (48 k-points, spin-polarised) on 4 vCPUs.", "Our DFT code, r²SCAN single point, 9 runs: from 7 s (10 atoms, 144 k-points, spin-polarised, light settings) to 12 s (20 atoms, 72 k-points, spin-polarised, light settings) on 16 vCPUs (AMD EPYC), summing to 94 s.", "Our DFT code, r²SCAN relaxation (10 atoms, 192 k-points, 5 steps): 11 s on 16 vCPUs (AMD EPYC).", "Our DFT code, r²SCAN single point with band energies (10 atoms, 196 k-points, bands at 257 k-points): 17 s on 16 vCPUs (AMD EPYC).", "Our DFT code, r²SCAN single point with density of states (10 atoms, 75 k-points, 600-point k-mesh for the density of states): 13 s on 16 vCPUs (AMD EPYC).", "Our DFT code, r²SCAN+SOC single point with density of states (10 atoms, 75 k-points, 600-point k-mesh for the density of states): 31 s on 16 vCPUs (AMD EPYC).", "Together these used 47 vCPU-minutes."]}}